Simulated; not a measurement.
{"formula": "Cd4TeSe3", "space_group": "R3m", "property": "point defect", "of": {"defect": "interstitial H"}, "method": {"name": "DD-RSH-CAM supercell at one k-point, with the atoms held where r²SCAN+rVV10 left them after a search in PBEsol, and corrected for its size", "program": "VASP 6.6.1, with our DFT code for the band gap and the permittivities, and pydefect 0.10.1 for the correction", "known_error": "Hydrogen's levels were 0.13 eV from measured ones on average in eight semiconductors."}, "notes": ["Those differ slightly, which adds to the error of any difference between the runs, and can by itself fail a check.", "Charges from +1 to −1 were calculated, in a supercell of 56 atoms whose images lie 11.6 Å apart. There, at one mean-value k-point, away from Γ, VASP relaxed twelve defect structures with PBEsol, and then, with r²SCAN+rVV10, the best at each charge that the defect held. A relaxation stops, often at its first step in the second functional, once it is predicted to gain under 4 meV more in the first or 8 meV in the second, and that gain is counted. One that runs out of steps may have up to 50 meV left. The size correction (after Kumagai and Oba) uses a static permittivity of 9.8 to 10.0 by axis, from our DFT code's perturbation theory with r²SCAN. That functional gives this crystal a direct gap of only 0.53 eV, so the permittivity is a rough one, from a coarse k-mesh that avoids the points of high symmetry.", "VASP then ran DD-RSH-CAM on four of the defect's structures and on the perfect cell, with the atoms held. Those are the states that were stable in r²SCAN or might become so, and the hybrid hasn't tested any other charge. The valence-band top is the perfect cell's highest level, moved by r²SCAN's step from its k-point to the true top, and the gap of 1.3 eV is DD-RSH-CAM's by our DFT code. These values leave out spin–orbit coupling, which narrows the ground state's gap by 0.26 eV. DD-RSH-CAM's share of exact exchange falls from 100% at short range to 14% at long range, which is the inverse of the crystal's electronic permittivity, and is half way between at 0.4 Å.", "Only its likeliest places were calculated, so a lower one may have been missed. Only the nearest neighbours are listed, so longer bonds may be left out.", "A shallow level's depth isn't the hybrid's own, since the model takes its mass and permittivity from the study in r²SCAN.", "The remaining notes are on the crystal's structure and ground state.", "The ground state's two gaps alone don't show whether spin–orbit coupling has inverted the bands.", "With spin–orbit coupling a gap in r²SCAN+rVV10 is usually too narrow, unless the bands are inverted, so it needn't be nearer the real one than the gap without."], "caution": "The crystal's structure or ground state is in some doubt; see the notes after the results.", "values": {"host_band_gap_eV": 1.31, "stable_charges": [1, 0], "transition_levels": [{"charges": "+1/0", "above_valence_band_eV": 1.3, "below_conduction_band_eV": 0.01, "kind": "shallow donor"}]}, "structure": {"cell": {"a": 4.388, "c": 42.991}, "sites": [["Cd", "3a", 0, 0, 0], ["Cd", "3a", 0, 0, 0.2419], ["Cd", "3a", 0, 0, 0.4943], ["Cd", "3a", 0, 0, 0.747], ["Te", "3a", 0, 0, 0.3074], ["Se", "3a", 0, 0, 0.0612], ["Se", "3a", 0, 0, 0.5559], ["Se", "3a", 0, 0, 0.8085]], "relaxed_in": "r²SCAN+rVV10", "starting_structure": "a calculated one from the Alexandria database"}, "ground_state": {"method": "r²SCAN+rVV10", "program": "our DFT code", "energy_above_hull_meV_per_atom": 14, "magnetic_order": "none"}, "notes_on_the_results": {"notes": ["As the Fermi level rises through the gap, the defect's charge goes from +1 to 0. (+1/0) is shallow: no deeper state of its electron was found, and a hydrogen-like model with a calculated band mass of 0.11 free-electron masses binds it by roughly 0.015 eV. No negative state was found to be stable in the gap (though the crossing (+1/−1) lies only 0.03 eV inside the conduction band).", "Counting from the valence-band top, the study from r²SCAN+rVV10's energies, in HSE06's gap of 0.9 eV, has (+1/0) shallow, about 0.015 eV from the conduction-band bottom by a hydrogen-like model.", "At a charge of +1, it has 1 Se at 1.48 Å, and one Cd atom has moved 0.9 Å away from it.", "The remaining notes are on the crystal's structure and ground state.", "Another structure of this formula, one from the Materials Project in space group Pmm2, lies 6 meV per atom below the crystal.", "In r²SCAN+rVV10, a gap as narrow as this crystal's is often half the real one, or less."]}, "run_times": {"this_property": ["Our DFT code, r²SCAN DFPT permittivity and Born charges with their ground state (8 atoms, 196 k-points, further k-points of its own for the field's response): 56 s on 16 vCPUs (AMD EPYC).", "Our DFT code, RPA@r²SCAN dielectric matrix at one q-point with its ground state (8 atoms, 4 k-points, 997 empty bands, 150 eV screening cutoff): 18 s on 16 vCPUs (AMD EPYC).", "Our DFT code, DD-RSH-CAM single point (8 atoms, 100 k-points): 80 min on 16 vCPUs (AMD EPYC).", "Our DFT code, r²SCAN single point, 2 runs (8 atoms): 10 s (49 k-points) and 12 s (196 k-points) on 4 vCPUs (AMD EPYC).", "Our DFT code, r²SCAN single point with band energies, 3 runs (8 atoms): from 11 s (100 k-points, bands at 4 k-points) to 22 s (98 k-points, bands at 59 k-points) on 4 vCPUs (AMD EPYC), summing to 45 s.", "Our DFT code, HSE06 single point (8 atoms, 100 k-points): 40 min on 16 vCPUs (AMD EPYC).", "Our DFT code, r²SCAN DFPT permittivity and Born charges with their ground state (8 atoms, 49 k-points): 7.3 min on 4 vCPUs (AMD EPYC).", "Our DFT code, r²SCAN DFPT Γ-point phonons with their ground state (8 atoms, 49 k-points): 9.7 min on 16 vCPUs (AMD EPYC).", "pydefect, finite-size charge corrections, 14 runs: 2 to 4 s each on 4 vCPUs, summing to 38 s.", "Its runs, timed or not, include those on the perfect crystal, and the semilocal search for the defect's structures."]}}